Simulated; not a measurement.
{"formula": "WCo7", "space_group": "P-6m2", "property": "lattice thermal conductivity", "of": {"temperature_K": 600}, "method": {"name": "the phonons' Boltzmann equation with three-phonon, four-phonon and isotope scattering but none by electrons or spins, and wave-like tunnelling between branches, on forces from r²SCAN", "program": "The DFT code, phono3py 4.13 and FourPhonon 1.3, with our own scripts for the force constants", "known_error": "In our test on six metals, against the lattice's part in published calculations that have the electrons' scattering, three came within 15% and three were about 2 to 4 times too high, and four carbides and nitrides that we checked for their high values were 4 to 9 times too high."}, "notes": ["The conductivity is the ordered model's. Scattering by disorder is left out, so the disordered alloy's may be several times lower, above all where it mixes unlike masses.", "The conductivity is a mean over directions, for the perfect lattice as it is at 0 K, whether or not that survives to this temperature.", "The force constants were fitted to the forces in 108 randomly displaced supercells, without the long-range forces of Born charges, which need a gap.", "The forces are those of the ferromagnetic state that was calculated, at 0 K. Heat that the spins carry is left out, and so is their scattering of phonons. That scattering would lower the lattice's part, above all where the spins are disordered.", "In r²SCAN the crystal has no gap, or one of under 0.1 eV. Heat that electrons carry, which is most of a good metal's, is left out, and so is their scattering of phonons. In our test, InAs, InSb and black phosphorus, whose calculated gaps are under 0.1 eV, came within 13% of their measured conductivities. Cu, TiC and θ-TaN came within 15% of the lattice's part in published calculations that have that scattering, but W was 4 times as high. Al was about 2 to 3.5 times as high as published even without it. TiN, HfN, TaC and NbC, which were checked for their high values, were 4 to 9 times as high as published lattice parts.", "The strongest bonds set the cubic forces' share, which says little of a loosely held atom.", "The carriers' medians are weighted by the heat that each mode carries, and that of the free path needn't be the product of the other two. These medians follow whichever modes still carry the heat, so more scattering can raise them.", "Branches are counted from the lowest at each wavevector.", "The phonons' mesh has 1,573 wavevectors, and a listed mode's share of the heat is that of all its equivalent wavevectors together. The modes nearest Γ also stand for the longer waves that the mesh misses, so their shares, and those of the lowest frequencies, depend on the mesh.", "Tunnelling between branches is in the conductivity, and is left out of the shares of the heat and of the medians. Tunnelling isn't calculated again for any figure in grains, with one isotope or without four-phonon scattering.", "The grains' walls are taken to scatter every phonon.", "The heat capacity and the diffusivity too are the vibrations' alone.", "The supercells' electrons are smeared by 0.2 eV, which weakens any anomaly that comes from the Fermi surface.", "Wavevectors q are in the reciprocal axes of the conventional cell.", "The values leave out spin–orbit coupling.", "The remaining notes are on the crystal's structure and ground state.", "r²SCAN puts the magnetic metals Cr, Fe and Co too low in energy beside many of their compounds, so one that has been made can seem unstable, most of all where that element is among its competing phases.", "r²SCAN can give a metal moments that are too large, or that the real one lacks, and can choose the wrong order."], "structure": {"cell": {"a": 5.03, "c": 4.048}, "sites": [["W", "1a", 0, 0, 0], ["Co", "1d", "1/3", "2/3", 0.5], ["Co", "3j", 0.4991, 0.5009, 0], ["Co", "3k", 0.8277, 0.1723, 0.5]], "relaxed_in": "r²SCAN", "starting_structure": "an ordered model of a disordered alloy, made by putting other elements into a structure from the Materials Project or the Crystallography Open Database and relaxing it with the learned potential PET-OMat"}, "values": {"conductivity_W_per_m_K": 4.1, "conductivity_by_axis_W_per_m_K": {"a": 4.1, "b": 4.1, "c": 4.1}, "isotopically_pure_conductivity_W_per_m_K": 4.1, "conductivity_in_100_nm_grains_W_per_m_K": 3.5, "lattice_thermal_diffusivity_mm2_per_s": 1.1, "isochoric_heat_capacity_MJ_per_m3_K": 3.66, "heat_carriers": {"median_free_path_nm": 6.9, "median_speed_km_per_s": 2.5, "median_lifetime_ps": 2.9, "percent_of_heat_capacity_that_carries_half_the_heat": 2.3}, "frequency_below_which_heat_is_carried_cm-1": {"50%": 89, "90%": 209}, "percent_of_heat_by_frequency_cm-1": {"0 to 25": 6, "25 to 50": 17, "50 to 75": 18, "75 to 100": 15, "100 to 125": 9, "125 to 150": 7, "150 to 175": 6, "175 to 200": 8, "200 to 225": 7, "225 to 250": 4, "over 250": 2}, "percent_of_heat_by_branch": {"1": 18, "2": 22, "3": 23, "4": 2, "5": 4, "6": 4, "7 to 24": 27}, "modes_that_carry_the_most_heat": [{"branch": 3, "at": "q = (1/11, 0, 0)", "equivalent_wavevectors": 6, "frequency_cm-1": 40, "speed_km_per_s": 5.7, "lifetime_ps": 17, "percent_of_heat": 4.7}, {"branch": 3, "at": "q = (1/11, 0, 1/13)", "equivalent_wavevectors": 12, "frequency_cm-1": 52, "speed_km_per_s": 5.3, "lifetime_ps": 9.6, "percent_of_heat": 4.1}, {"branch": 2, "at": "q = (1/11, 0, 0)", "equivalent_wavevectors": 6, "frequency_cm-1": 20, "speed_km_per_s": 2.9, "lifetime_ps": 34, "percent_of_heat": 2.5}, {"branch": 1, "at": "q = (1/11, 0, 0)", "equivalent_wavevectors": 6, "frequency_cm-1": 20, "speed_km_per_s": 2.8, "lifetime_ps": 33, "percent_of_heat": 2.3}, {"branch": 2, "at": "q = (1/11, 0, 1/13)", "equivalent_wavevectors": 12, "frequency_cm-1": 29, "speed_km_per_s": 3.1, "lifetime_ps": 14, "percent_of_heat": 1.9}, {"branch": 1, "at": "q = (1/11, 0, 1/13)", "equivalent_wavevectors": 12, "frequency_cm-1": 27, "speed_km_per_s": 2.8, "lifetime_ps": 16, "percent_of_heat": 1.9}, {"branch": 3, "at": "q = (1/11, 1/11, 1/13)", "equivalent_wavevectors": 12, "frequency_cm-1": 75, "speed_km_per_s": 5.0, "lifetime_ps": 5.9, "percent_of_heat": 1.8}, {"branch": 3, "at": "q = (2/11, 0, 1/13)", "equivalent_wavevectors": 12, "frequency_cm-1": 84, "speed_km_per_s": 5.0, "lifetime_ps": 5.0, "percent_of_heat": 1.4}], "heat_capacity_weighted_anharmonic_linewidth_percent_of_frequency": 2.1, "cubic_forces_at_classical_thermal_displacements_percent_of_harmonic": 22, "four_phonon_percent_of_heat_carrying_phonons_scattering": 15, "tunnelling_percent_of_conductivity": 9}, "ground_state": {"method": "r²SCAN", "program": "dft", "energy_above_hull_meV_per_atom": 161, "magnetic_order": "ferromagnetic"}, "notes_on_the_results": {"notes": ["The conductivity would be 22% higher without four-phonon scattering, and 2% lower in the relaxation-time approximation.", "Our own correction for the longest sound waves, which phono3py's mesh samples poorly, gives 8% of the conductivity.", "A separate calculation of its harmonic spectrum, by frozen waves, found no imaginary mode at its own wavevectors."]}, "run_times": {"this_property": ["Drawing of randomly displaced supercells: 1 s on 4 vCPUs (AMD EPYC).", "r²SCAN single point, 112 runs (spin-polarised): from 23 s (24 atoms, 60 k-points) to 3.4 min (40 atoms, 112 k-points) on 16 vCPUs, summing to 2.0 h.", "phono3py and FourPhonon, phonon Boltzmann transport with three-phonon scattering and randomly sampled four-phonon processes, after a fit of force constants to given forces (8 atoms, 1,573 three-phonon q-points): 2.8 min on 16 vCPUs (AMD EPYC).", "Together these used 32 vCPU-hours."]}}